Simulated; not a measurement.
{"molecule": "Cu(hfac)2", "what": "The cross section and rate for the ionisation of bis(hexafluoroacetylacetonato)copper by electrons, with its polarisability, in the gas", "formula": "C10H2CuF12O4", "ligands": {"hfac": "hexafluoroacetylacetonato"}, "about": "Each species is calculated as one molecule in vacuum, in its lowest form found. Molecules are chosen to fill series, and some have never been made.", "series": ["The ions of Cu(hfac)X, in the gas", "The ions of CuX2, in the gas", "The ions of CuH₂₋ₙ(hfac)ₙ, in the gas", "The ions of CuF₂₋ₙ(hfac)ₙ, in the gas"], "method": {"structure": "The lowest form found of the neutral, a doublet, from starts that the learned potential OrbMol-v2 proposed. It was relaxed in ωB97X-D3(BJ), in PySCF.", "cross_section": "The binary-encounter-Bethe (BEB) model of Kim and Rudd (Phys. Rev. A 50, 3954), a formula with no fitted constant, on the binding and kinetic energies of Hartree–Fock orbitals from PySCF 2.15.1. Those are in def2-TZVP. The level with the largest share (70%) of the orbital that ωB97X-D3(BJ)'s ion lacks is moved to ωB97M-V's vertical ionisation energy, as is any that lies above that, and the others keep Hartree–Fock's energies, which are often too deep. The rates depend strongly on those levels, so they're rougher than the peak. It's the total over all the ions that a collision gives, but leaves out excitation followed by autoionisation. Orbitals of like energies are listed together. Atoms beyond Ne have that basis uncontracted, and SBKJC core potentials, after Huo and Kim (Chem. Phys. Lett. 319, 576). Ionisation from those cores is left out.", "on_G₀W₀'s_levels": "The same sum, on ωB97X-D3(BJ)'s orbitals in that basis, with their binding energies from PySCF's G₀W₀ (density-fitted, by analytic continuation), and with no level moved. Each estimates a band of the photoelectron spectrum, without spin–orbit coupling, though beyond about 20 eV a real band often breaks up into satellites. Levels that DFT puts deeper than 40 eV only keep DFT's energies, and are marked so. A level's make-up is Löwdin's, in the free atoms' orbitals. Each spin has levels of its own, which only roughly stand for the ion's multiplets.", "dipole_and_polarisability": "ωB97M-V without its VV10 term, in PySCF, with all electrons in x2c-TZVPPall and diffuse functions. The polarisability is the electronic part alone, from the dipole in small static fields."}, "checks_against_measurements": ["On 1 measured peak cross section of a transition metal's compound, BEB on Hartree–Fock's levels is off by 0.30 Å² (2.0%), but that is too few to judge. BEB on G₀W₀'s levels is off by 9.7%.", "The rates, and the cross sections away from the peak, aren't checked.", "On 23 measured first photoelectron bands of transition metals' compounds (mostly closed shells), G₀W₀ is off by a mean of 0.25 eV (2.6%) and at most 0.7 eV, which passes the limit of 5% that was set beforehand. Their deeper levels aren't checked.", "On 16 measured polarisabilities (of hydrides, halides, three metallocenes and OsO4), ωB97M-V is off by a mean of 0.31 Å³ (3.6%), which passes the limit of 6% that was set beforehand, as do its trends. It had no case like this one, so this counts as unchecked."], "vertical_ionisation_energy_eV": {"ωB97M-V": 9.99, "PBE0-D3(BJ)": 9.58, "r²SCAN-D4": 9.23, "B2GP-PLYP-D3(BJ)": 10.16}, "Hartree–Fock_orbitals_[binding_eV,kinetic_eV,electrons]": [[10.7, 43.6, 2, "moved to the ionisation energy"], [11.0, 38.6, 2], [12.8, 86.8, 1], [13.5, 67.9, 3], [14.7, 63.2, 2], [14.9, 70.5, 2], [15.8, 75.8, 1], [15.9, 55.7, 2], [16.0, 67.6, 1], [16.8, 60.8, 3], [16.9, 73.9, 2], [17.2, 68.5, 2], [17.3, 49.9, 2], [17.4, 72.7, 3], [18.2, 188.0, 1], [18.3, 95.5, 9], [18.7, 89.9, 16], [18.7, 100.0, 1], [18.9, 63.2, 2], [19.1, 106.4, 1], [19.5, 75.6, 3], [19.6, 226.6, 2], [19.7, 134.9, 1], [19.9, 85.1, 10], [20.0, 93.8, 1], [20.0, 103.3, 1], [20.2, 77.5, 1], [20.2, 158.8, 1], [20.5, 64.5, 2], [20.8, 218.9, 1], [20.9, 257.3, 2], [21.0, 62.1, 2], [21.4, 225.8, 1], [21.6, 66.5, 4], [22.3, 95.2, 1], [22.6, 116.5, 1], [23.0, 75.3, 15], [23.0, 85.3, 1], [24.1, 175.7, 1], [24.2, 61.9, 4], [25.2, 68.7, 3], [25.4, 105.7, 1], [27.5, 68.5, 4], [28.7, 64.6, 4], [30.6, 50.0, 4], [39.4, 71.0, 8], [45.1, 105.0, 16], [47.7, 91.1, 8], [95.9, 138.0, 2], [98.3, 138.2, 2], [101.2, 139.6, 2], [145.8, 72.4, 1], [149.0, 72.9, 1], [309.1, 436.0, 12], [314.0, 436.5, 8], [560.8, 794.4, 8], [717.3, 1013.4, 24]], "BEB_cross_section_Å²": {"10 eV": 0.0009, "12 eV": 0.318, "15 eV": 1.07, "20 eV": 3.58, "30 eV": 12.3, "50 eV": 23.5, "70 eV": 28.5, "100 eV": 31.0, "200 eV": 28.9, "500 eV": 19.4, "1000 eV": 12.5}, "its_peak": {"eV": 117, "Å²": 31.2}, "BEB_rate_coefficient_for_Maxwellian_electrons_m³_per_s": {"kT = 2 eV": {"value": 1.9e-16, "with_the_methods'_highest_and_lowest_ionisation_energies": [1.8e-16, 2.5e-16]}, "kT = 3 eV": {"value": 1.8e-15, "with_the_methods'_highest_and_lowest_ionisation_energies": [1.8e-15, 2.2e-15]}, "kT = 5 eV": {"value": 1.6e-14, "with_the_methods'_highest_and_lowest_ionisation_energies": [1.6e-14, 1.7e-14]}, "kT = 10 eV": {"value": 1.2e-13, "with_the_methods'_highest_and_lowest_ionisation_energies": [1.2e-13, 1.3e-13]}}, "on_G₀W₀'s_levels": {"G₀W₀_levels_[binding_eV,kinetic_eV,electrons,make-up]": [[10.1, 55.8, 2, "54% C 2p, 42% O 2p"], [10.5, 43.4, 2, "58% C 2p, 38% O 2p"], [10.5, 119.0, 1, "61% O 2p"], [11.4, 69.5, 1, "64% O 2p, 20% C 2p"], [11.7, 70.1, 1, "60% O 2p, 23% C 2p"], [12.0, 90.5, 1, "43% O 2p, 23% C 2p"], [12.3, 114.5, 1, "53% O 2p, 21% Cu 3d"], [12.6, 66.9, 2, "66% O 2p"], [12.6, 100.7, 1, "57% O 2p"], [12.9, 192.5, 1, "59% Cu 3d, 23% O 2p"], [13.2, 228.7, 2, "80% Cu 3d"], [13.5, 159.7, 1, "42% Cu 3d, 34% O 2p"], [14.0, 206.3, 2, "66% Cu 3d"], [14.3, 65.2, 2, "57% O 2p, 22% F 2p"], [14.4, 145.8, 2, "38% F 2p, 32% Cu 3d"], [14.8, 151.8, 1, "43% F 2p, 37% Cu 3d"], [15.0, 69.8, 2, "41% F 2p, 24% C 2p"], [15.0, 101.7, 1, "46% O 2p, 23% F 2p"], [15.2, 77.7, 3, "53% F 2p, 26% O 2p"], [15.3, 129.1, 2, "50% F 2p, 28% Cu 3d"], [15.6, 139.8, 2, "62% F 2p, 30% Cu 3d"], [15.7, 83.4, 2, "76% F 2p"], [15.7, 97.6, 9, "97% F 2p"], [15.9, 122.1, 3, "53% F 2p, 25% Cu 3d"], [16.1, 110.4, 1, "54% F 2p, 20% Cu 3d"], [16.2, 89.6, 9, "86% F 2p"], [16.4, 68.1, 2, "54% F 2p, 24% C 2p"], [16.4, 79.8, 1, "53% F 2p, 20% C 2p"], [16.5, 90.7, 1, "55% F 2p"], [16.9, 71.4, 3, "62% F 2p"], [17.1, 65.1, 2, "28% F 2p, 26% C 2p"], [17.1, 74.3, 5, "68% F 2p"], [17.3, 85.9, 10, "92% F 2p"], [17.5, 74.3, 1, "45% O 2p, 23% C 2p"], [17.9, 57.5, 1, "39% O 2p, 38% C 2p"], [18.0, 57.6, 1, "41% C 2p, 36% O 2p"], [18.4, 57.1, 2, "33% O 2p, 20% C 2p"], [18.5, 72.0, 1, "48% C 2p, 28% F 2p"], [18.6, 121.6, 1, "32% Cu 3d, 29% O 2p"], [18.8, 63.4, 1, "40% C 2p, 37% F 2p"], [19.0, 63.3, 1, "32% F 2p, 28% O 2p"], [19.0, 63.5, 1, "31% O 2p, 31% F 2p"], [19.6, 64.3, 2, "36% O 2p, 22% F 2p"], [20.7, 75.9, 16, "70% F 2p"], [21.4, 61.7, 4, "42% F 2p, 35% C 2p"], [22.4, 72.7, 4, "48% F 2p, 22% C 2p"], [24.1, 70.0, 4, "34% F 2p, 22% C 2p"], [25.0, 64.7, 4, "30% C 2p, 26% C 2s"], [26.0, 51.0, 4, "48% C 2s, 30% C 2p"], [33.2, 71.9, 8, "57% O 2s"], [38.6, 105.4, 16, "81% F 2s"], [40.1, 89.3, 8, "68% F 2s, 21% C 2s", "DFT's"], [82.6, 137.6, 4, "100% Cu 3p", "DFT's"], [84.4, 138.4, 2, "100% Cu 3p", "DFT's"], [127.1, 72.2, 2, "99% Cu 3s", "DFT's"], [282.7, 435.4, 12, "99% C 1s", "DFT's"], [287.2, 435.9, 8, "100% C 1s", "DFT's"], [524.6, 793.8, 8, "100% O 1s", "DFT's"], [675.4, 1012.8, 24, "100% F 1s", "DFT's"]], "BEB_cross_section_Å²": {"12 eV": 0.385, "15 eV": 1.57, "20 eV": 6.32, "30 eV": 17.5, "50 eV": 30.2, "70 eV": 35.6, "100 eV": 38.1, "200 eV": 34.9, "500 eV": 23.1, "1000 eV": 14.8}, "its_peak": {"eV": 111, "Å²": 38.2}, "BEB_rate_coefficient_for_Maxwellian_electrons_m³_per_s": {"kT = 2 eV": 2.8e-16, "kT = 3 eV": 2.9e-15, "kT = 5 eV": 2.5e-14, "kT = 10 eV": 1.7e-13}, "agreement": "Its first level, at 10.05 eV, is 1% above ωB97M-V's vertical ionisation energy. Its peak is 22% above that on Hartree–Fock's levels, and its rate at kT = 3 eV is 55% above theirs."}, "in_ωB97M-V": {"dipole_moment_D": 0.0, "mean_polarisability_Å³": 25.9}, "atoms_in_ωB97X-D3(BJ)_Å": "Cu 0.000 0.000 0.000; F -4.103 0.665 1.962; C -4.143 0.524 0.631; F -5.066 1.371 0.149; F -4.535 -0.725 0.347; C -2.742 0.784 0.031; O -1.862 0.006 0.482; C -2.581 1.806 -0.911; C -1.322 2.059 -1.466; C -1.168 3.198 -2.501; F -0.293 4.107 -2.048; F -0.709 2.705 -3.658; F -2.330 3.823 -2.745; O -0.240 1.461 -1.228; H -3.435 2.407 -1.210; F 0.297 -4.107 2.049; C 1.168 -3.197 2.502; F 2.332 -3.819 2.749; F 0.706 -2.704 3.659; C 1.323 -2.058 1.467; O 0.240 -1.462 1.227; C 2.582 -1.803 0.914; C 2.743 -0.782 -0.028; C 4.145 -0.519 -0.625; F 5.068 -1.363 -0.141; F 4.533 0.731 -0.341; F 4.108 -0.661 -1.957; O 1.862 -0.004 -0.481; H 3.437 -2.401 1.216", "run_times": ["ωB97X-D3(BJ) relaxations of a neutral species, with its vibrations, and its single points in four functionals and with spin–orbit coupling, and its ions at that structure, its Hartree–Fock orbitals and its dipole in small fields, in PySCF (29 atoms): 35,216 s on 32 vCPUs (AMD EPYC).", "ωB97X-D3(BJ) single points of a neutral and its cation, with the neutral's Hartree–Fock orbitals and G0W0 levels, in PySCF (29 atoms): 9,760 s on 60 vCPUs (AMD EPYC)."]}